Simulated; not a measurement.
{"formula": "YAgSn2Se4", "space_group": "P2/m", "property": "large polarons", "method": {"name": "r²SCAN+rVV10, by Fröhlich's model and Feynman's solution of it, from the band masses, the Born charges and the vibrations at Γ, with the response to a field in r²SCAN", "program": "dft", "known_error": "In our tests on six simple semiconductors and halides, the electrons' coupling lay within 20% of the value that follows from measurements in five (listed by Devreese, arXiv:cond-mat/0004497) and was half of it in CuCl (whose measured phonon we took from memory), and holes, edges of d or f bands and compounds of Pb, Bi or Po weren't tested."}, "notes": ["The values leave out spin–orbit coupling.", "The remaining notes are on the crystal's structure and ground state.", "r²SCAN+rVV10 puts Cu's and Ag's filled d levels too high, so such a compound's gap is typically 0.6 to 1.1 eV too narrow, and can close."], "values": {"electron_frohlich_coupling": null, "electron_polaron_binding_meV": null, "electron_polaron_mass_m_e": null, "hole_frohlich_coupling": null, "hole_polaron_binding_meV": null, "hole_polaron_mass_m_e": null, "mean_longitudinal_polar_phonon_meV": null}, "structure": {"cell": {"a": 7.089, "b": 4.146, "c": 7.337, "beta": 109.34}, "sites": [["Ag", "1a", 0, 0, 0], ["Y", "1e", 0.5, 0.5, 0], ["Sn", "1f", 0, 0.5, 0.5], ["Sn", "1g", 0.5, 0, 0.5], ["Se", "2m", 0.259, 0, 0.7625], ["Se", "2n", 0.2474, 0.5, 0.2353]], "relaxed_in": "r²SCAN+rVV10", "starting_structure": "a calculated one from the Alexandria database"}, "ground_state": {"method": "r²SCAN+rVV10", "program": "dft", "energy_above_hull_meV_per_atom": 87, "magnetic_order": "none"}, "notes_on_the_results": {"notes": ["A vibration at Γ is too near zero to tell whether the crystal would distort. It lies at 12i cm⁻¹, and its kinetic energy is 61% Sn, 19% Se and 11% Ag. The model can't be solved with that vibration. ε∞, which doesn't depend on the vibrations, is 13.12."]}, "run_times": {"this_property": ["r²SCAN+rVV10 finite-difference Γ-point phonons with their ground state, 2 runs (8 atoms): 2.9 min (200 k-points) and 9.0 min (756 k-points) on 16 vCPUs (Intel Xeon).", "r²SCAN DFPT permittivity and Born charges with their ground state (8 atoms, 200 k-points, further k-points of its own for the field's response): 1.9 min on 16 vCPUs (Intel Xeon).", "r²SCAN+rVV10 single point with band energies, 2 runs (8 atoms, 120 k-points, bands at 105 k-points): 12 to 15 s each on 16 vCPUs (Intel Xeon).", "r²SCAN+rVV10 single point with band energies, 5 runs (8 atoms, 120 k-points): from 19 s (bands at 16 k-points) to 25 s (bands at 31 k-points) on 4 vCPUs (Intel Xeon), summing to 1.8 min.", "Together these used 3.9 vCPU-hours."]}}